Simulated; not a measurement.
{"formula": "Zn3Ga2Al", "space_group": "P6_3/mmc", "property": "relaxed structure and formation energy", "method": {"name": "r²SCAN", "program": "dft", "known_error": "On alloys and other crystals with few anions or none in our tests, it missed measured formation enthalpies by 0.05 eV per atom and volumes by 1.5% on average. Its competing phases and elements may have used any of our builds. Put on one zero, their energies agreed within 0.13 meV per atom in nine of ten, but about one magnetic run in fifty ended in another state."}, "notes": ["A learned potential took the relaxation's first steps, and DFT finished it. No distortion of lower symmetry was looked for, except any that an order of spins or orbitals brings, so the crystal may be unstable against one.", "The hull is built from a list of measured and predicted phases of these elements, in the same method. Most of those were relaxed by a learned potential and then loosely by DFT, which in a few left the potential's cell as it was.", "The states at the Fermi level are averaged over about 0.1 eV.", "A label such as Zn1 counts that element's sites, in the structure's order.", "The formation energy is relative to hcp Zn, α-Ga and fcc Al.", "Our list of phases has no other structure of this formula, so none was compared."], "values": {"formation_energy_eV_per_atom": 0.095, "energy_above_hull_meV_per_atom": 95, "cohesive_energy_eV_per_atom": 2.19, "band_gap_eV": 0.0, "states_at_fermi_level_per_eV_per_atom": 0.33, "unenhanced_sommerfeld_coefficient_mJ_per_K2_per_mol_of_atoms": 0.77, "density_g_per_cm3": 6.37, "volume_Å3_per_atom": 15.75, "magnetic_order": "none", "dimensions_of_bonding": 3, "is_polar": false, "nearest_neighbours_Å": {"Al–Al": 2.8, "Ga–Ga": 2.8, "Zn–Zn": 2.8}, "neighbours": {"Zn1": "6 Zn at 2.80 Å and 6 Ga at 2.84 Å [cuboctahedron]", "Zn2": "6 Zn at 2.80 Å, 3 Al at 2.81 Å and 3 Ga at 2.85 Å [cuboctahedron]", "Ga": "6 Ga at 2.80 Å and 6 Zn (3 at 2.84 and 3 at 2.85 Å) [cuboctahedron]", "Al": "6 Al at 2.80 Å and 6 Zn at 2.81 Å [anticuboctahedron]"}, "lowest_mixture_of_other_formulas": [{"formula": "Zn", "share_of_atoms": 0.5}, {"formula": "Ga", "share_of_atoms": 0.333}, {"formula": "Al", "share_of_atoms": 0.167}], "energy_above_that_mixture_meV_per_atom": 95}, "structure": {"cell": {"a": 2.797, "c": 27.89}, "sites": [["Zn", "2a", 0, 0, 0], ["Zn", "4f", "1/3", "2/3", 0.1677], ["Ga", "4f", "1/3", "2/3", 0.5836], ["Al", "2b", 0, 0, 0.25]], "relaxed_in": "r²SCAN", "before_relaxation": {"source": "a calculated one from the Alexandria database", "space_group": "P6_3/mmc", "cell": {"a": 2.826, "c": 28.666}, "sites": [["Zn", "2a", 0, 0, 0], ["Zn", "4f", "1/3", "2/3", 0.1676], ["Ga", "4f", "1/3", "2/3", 0.5842], ["Al", "2b", 0, 0, 0.25]]}}, "notes_on_the_results": {"notes": ["No lower state came from starting with parallel spins."]}, "run_times": {"relaxation_and_ground_state": ["The learned potential PET-MAD, first guess at the structure, which DFT may not use (12 atoms): 14 s on 4 vCPUs (AMD EPYC).", "r²SCAN single point, 5 runs (12 atoms): from 17 s (64 k-points, spin-polarised) to 45 s (338 k-points, spin-polarised, light settings) on 4 vCPUs (Intel Xeon), summing to 2.5 min.", "r²SCAN relaxation (12 atoms, 338 k-points, 11 steps): 18 s on 16 vCPUs (AMD EPYC).", "r²SCAN single point with band energies (12 atoms, 392 k-points, bands at 136 k-points): 10 s on 16 vCPUs (AMD EPYC).", "Together these used 19 vCPU-minutes."]}}